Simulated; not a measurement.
{"formula": "Mg7SCl12", "space_group": "R-3", "property": "effective masses", "method": {"name": "r²SCAN without spin–orbit coupling or phonons, as the bare bands' conductivity masses, averaged over each edge's carriers at 300 K", "program": "The DFT code and BoltzTraP2 26.3.1", "known_error": "We have no test on bands as narrow as its holes', whose masses depend strongly on the functional, and whose real carriers often hop as small polarons, while in our tests the electrons' masses of 12 semiconductors were 8% off HSE06's."}, "notes": ["A carrier's mass is the harmonic mean over directions.", "The distance to the next band is the least at one k-point, among the states within 0.1 eV of the edge.", "Values are capped at 50 mₑ. A heavier mass is only rough, and the interpolation's noise can make it far too light.", "The remaining notes are on the crystal's structure and ground state.", "The gap of a halide in r²SCAN is typically 25 to 35% too narrow, by our tests."], "structure": {"cell": {"a": 13.079, "c": 8.903}, "sites": [["Mg", "3a", 0, 0, 0], ["Mg", "18f", 0.0485, 0.1814, 0.3303], ["S", "3b", 0, 0, 0.5], ["Cl", "18f", 0.0296, 0.5844, 0.1581], ["Cl", "18f", 0.0497, 0.1705, 0.8303]], "relaxed_in": "r²SCAN", "starting_structure": "a calculated one from the Alexandria database"}, "values": {"electron_mass_mₑ": 0.39, "electron_masses_by_direction_mₑ": {"in the ab plane": 0.39, "along c": 0.4}, "electron_density_of_states_mass_mₑ": 0.38, "effective_density_of_conduction_states_at_300_K_per_cm3": 6e+18, "conduction_bottom_at": "Γ", "distance_to_the_next_conduction_band_eV": 0.96, "hole_mass_mₑ": 3.3, "hole_masses_by_direction_mₑ": {"in the ab plane": "over 50", "along c": 1.1}, "hole_density_of_states_mass_mₑ": 9.2, "effective_density_of_valence_states_at_300_K_per_cm3": 7e+20, "valence_top_at": "Γ", "distance_to_the_next_valence_band_eV": 0.06}, "ground_state": {"method": "r²SCAN", "program": "dft", "energy_above_hull_meV_per_atom": 30, "magnetic_order": "none"}, "notes_on_the_results": {"notes": ["Holes, whose edge lies at Γ: 90 mₑ in the ab plane and 1.12 along c, with a harmonic mean of 3.28. Their density-of-states mass, with all bands and valleys, is 9.23 mₑ. At the edge's own wavevector, the next band lies 0.15 eV lower. Among the states within 0.1 eV of the edge, that vertical distance falls to about 0.06 eV."]}, "run_times": {"this_property": ["r²SCAN single point with band energies, 6 runs (20 atoms, 3×3×3 k-mesh): from 6 s (bands at 23 k-points) to 28 s (bands at 320 k-points) on 16 vCPUs, summing to 81 s.", "BoltzTraP2, band interpolation and Boltzmann transport (20 atoms, 5 bands, 465 irreducible k-points): 11 s on 4 vCPUs (AMD EPYC).", "Together these used 22 vCPU-minutes."]}}